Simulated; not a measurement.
{"formula": "V2Rh6Ir", "space_group": "C2/m", "property": "plasma frequency and Fermi velocity", "method": {"name": "r²SCAN", "program": "The DFT code and BoltzTraP2 26.3.1", "known_error": "In our tests on 28 metals, its plasma frequencies missed the measured ones by 13% in the median and were mostly too high, most of all in the magnets Fe and FeSn, at 1.7 and 2.6 times the measured."}, "notes": ["BoltzTraP2 interpolated the bands from 3630 irreducible k-points. The sums over the Fermi surface are at 300 K, without spin–orbit coupling. The plasma frequency is Drude's, unscreened. All electrons are taken to have one mean free path λ, which isn't calculated. Correlations that make electrons heavier are left out."], "values": {"plasma_frequency_eV": 3.87, "rms_fermi_velocity_1e5_m_per_s": 2.81, "resistivity_times_mean_free_path_1e-16_ohm_m2": 10.3, "lowest_plasma_frequency_eV": 3.59, "highest_plasma_frequency_eV": 4.11, "resistivity_times_mean_free_path_along_best_axis_1e-16_ohm_m2": 9.33, "resistivity_times_mean_free_path_along_worst_axis_1e-16_ohm_m2": 11.7}, "structure": {"cell": {"a": 11.39, "b": 3.744, "c": 6.052, "beta": 108.15}, "sites": [["V", "4i", 0.4424, 0, 0.6768], ["Rh", "4i", 0.1067, 0, 0.6619], ["Rh", "4i", 0.216, 0, 0.3348], ["Rh", "4i", 0.3356, 0, 0.9962], ["Ir", "2a", 0, 0, 0]], "relaxed_in": "r²SCAN", "starting_structure": "a calculated one from the Alexandria database"}, "ground_state": {"method": "r²SCAN", "program": "dft", "energy_above_hull_meV_per_atom": 78, "magnetic_order": "none"}, "notes_on_the_results": {"notes": ["The plasma frequency is 4.11 eV along b, 3.89 along a and 3.59 normal to the ab plane, with a root mean square of 3.87. On their own k-mesh, these sums have 0.99 states per eV and atom at the Fermi level.", "The resistivity times λ is 9.33 × 10⁻¹⁶ Ω m² along b, 10.2 at 3° from a and 11.7 at 3° from the normal to the ab plane, with a harmonic mean of 10.3."]}, "run_times": {"this_property": ["r²SCAN single point with band energies, 11 runs (9 atoms, 392 k-points): from 12 s (bands at 180 k-points) to 59 s (bands at 908 k-points) on 16 vCPUs (Intel Xeon), summing to 5.3 min.", "BoltzTraP2, band interpolation and Boltzmann transport, 3 runs (9 atoms): from 4 s (8 bands, 180 irreducible k-points) to 11 s (9 bands, 1,334 irreducible k-points) on 4 vCPUs (AMD EPYC), summing to 19 s.", "BoltzTraP2, band interpolation and Boltzmann transport (9 atoms, 9 bands, 3,630 irreducible k-points): 31 s on 32 vCPUs (Intel Xeon).", "Together these used 1.7 vCPU-hours."]}}